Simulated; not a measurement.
{"formula": "YAlB4", "space_group": "Cmmm", "property": "plasma frequency and Fermi velocity", "method": {"name": "r²SCAN", "program": "The DFT code and BoltzTraP2 26.3.1", "known_error": "In our tests on 28 metals, its plasma frequencies missed the measured ones by 13% in the median and were mostly too high, most of all in the magnets Fe and FeSn, at 1.7 and 2.6 times the measured."}, "notes": ["BoltzTraP2 interpolated the bands from 13718 irreducible k-points. The sums over the Fermi surface are at 300 K, without spin–orbit coupling. The plasma frequency is Drude's, unscreened. All electrons are taken to have one mean free path λ, which isn't calculated. Correlations that make electrons heavier are left out."], "structure": {"cell": {"a": 7.338, "b": 9.367, "c": 3.561}, "sites": [["Y", "4i", 0, 0.1996, 0], ["Al", "4g", 0.3203, 0, 0], ["B", "4h", 0.1221, 0, 0.5], ["B", "4j", 0, 0.4083, 0.5], ["B", "8q", 0.2221, 0.3407, 0.5]], "relaxed_in": "r²SCAN", "starting_structure": "a calculated one, made by putting other elements into a structure from the Materials Project or the Crystallography Open Database and relaxing it with the learned potential PET-OMat"}, "values": {"plasma_frequency_eV": 4.26, "rms_fermi_velocity_1e5_m_per_s": 7.93, "resistivity_times_mean_free_path_1e-16_ohm_m2": 22.8, "lowest_plasma_frequency_eV": 3.05, "highest_plasma_frequency_eV": 5.77, "resistivity_times_mean_free_path_along_best_axis_1e-16_ohm_m2": 13.1, "resistivity_times_mean_free_path_along_worst_axis_1e-16_ohm_m2": 42.7}, "ground_state": {"method": "r²SCAN", "program": "dft", "energy_above_hull_meV_per_atom": 15, "magnetic_order": "none"}, "notes_on_the_results": {"notes": ["The plasma frequency is 5.77 eV along c, 3.42 along a and 3.05 along b, with a root mean square of 4.26. On their own k-mesh, these sums have 0.11 states per eV and atom at the Fermi level.", "The resistivity times λ is 13.1 × 10⁻¹⁶ Ω m² along c, 31.6 along a and 42.7 along b, with a harmonic mean of 22.8."]}, "run_times": {"this_property": ["r²SCAN single point with band energies, 17 runs (12 atoms, 384 k-points): from 5 s (bands at 275 k-points) to 29 s (bands at 2,287 k-points) on 16 vCPUs (AMD EPYC), summing to 4.2 min.", "BoltzTraP2, band interpolation and Boltzmann transport, 4 runs (12 atoms): from 7 s (3 bands, 112 irreducible k-points) to 20 s (4 bands, 1,900 irreducible k-points) on 4 vCPUs, summing to 43 s.", "BoltzTraP2, band interpolation and Boltzmann transport, 2 runs (12 atoms, 4 bands): 85 s (5,070 irreducible k-points) and 10 min (13,718 irreducible k-points) on 32 vCPUs (Intel Xeon).", "Together these used 7.3 vCPU-hours."]}}